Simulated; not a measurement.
{"formula": "Ba3Cu2As4", "space_group": "C2/m", "property": "band gap", "method": {"name": "HSE06, without phonons or spin–orbit coupling", "program": "dft", "known_error": "In our tests HSE06 closed several narrow gaps, of up to 0.3 eV, and an optical one of 0.75 eV. A zero can also be false where the real crystal has a lower symmetry."}, "caution": "The crystal's structure or ground state is in some doubt; see the notes after the results.", "values": {"band_gap_eV": 0.0}, "structure": {"cell": {"a": 12.22, "b": 4.283, "c": 9.177, "beta": 100.45}, "sites": [["Ba", "2a", 0, 0, 0], ["Ba", "4i", 0.3614, 0, 0.3449], ["Cu", "4i", 0.3683, 0, 0.729], ["As", "4i", 0.0895, 0, 0.3575], ["As", "4i", 0.277, 0, 0.9374]], "relaxed_in": "r²SCAN+rVV10", "starting_structure": "a calculated one from the Alexandria database"}, "ground_state": {"method": "r²SCAN+rVV10", "program": "dft", "energy_above_hull_meV_per_atom": 14, "band_gap_eV": 0.0, "magnetic_order": "none"}, "notes_on_the_results": {"notes": ["The bands touch, cross or nearly do, so any gap is under 0.05 eV.", "The band edges aren't followed once the gap has closed, so how far the bands overlap or have crossed is unknown.", "The remaining notes are on the crystal's structure and ground state.", "The ground state's bands, in r²SCAN+rVV10, touch or overlap only slightly, and that functional can close a real gap."]}, "run_times": {"this_property": ["HSE06 single point with band energies (9 atoms, 81 k-points, bands at 10 k-points): 32 s on 16 vCPUs (AMD EPYC)."]}}